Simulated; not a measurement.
{"film": "amorphous LaAlO₃", "guest": "Ge", "charge": "+2", "method": "Plane-wave PAW DFT in our DFT code, at Γ, in fixed periodic cells with one added atom of the guest. Many starts were proposed by a learned potential, and r²SCAN found every structure here, with a cutoff of 330 eV, coarse grids and a held total spin. Energies are single points at those structures, with a free spin and the program's search for lower electronic states, in r²SCAN, r²SCAN+rVV10 and PBEsol at 570 eV, and in HSE06 and DD-PBE0 at 510 eV. (The cutoffs are smooth, and the program's warnings quote their upper ends, 10% higher.) Another method may prefer another site, spin or path than r²SCAN's. DD-PBE0 is PBE0 with 1/ε∞ of exact exchange, here 0.29. A full shell with a wide gap was tested for a magnetic state only in r²SCAN. There is no spin–orbit coupling, and no thermal or zero-point term. A cell's highest filled and lowest empty Kohn–Sham levels are given where they lie at the guest, shifted for its images, which can put them outside the gap.", "cells": "The film is modelled by 6 periodic cells, with no surface, which were chosen from 8 for a low energy and a wide gap. First the learned potential PET-MAD-S 1.6 quenched them from the melt at a median rate of about 60 K/ps, with springs to keep hot anions from pairing. r²SCAN, in an earlier build of our DFT code, then aged each by keeping whichever of over 100 local disturbances lowered it, and r²SCAN+rVV10 relaxed it to zero stress. This record uses 2 of them.", "check_against_measurements": "This film and charge haven't been checked. In the method's main check, which it missed, singly charged ions' barriers in SiO₂ and As₂Se₃ were about a quarter too low. Six looser comparisons were from 56% too low to 31% too high, and four disputed or doubtful measurements were missed by factors of 2 to 9.", "known_errors": "Cells' barriers scatter by a median 21% of their mean. A missed chain leaves a barrier too high, and a missed site too low. Searched twice as hard from another seed, 11 barriers under 2.8 eV moved by a mean of 7% (37% at worst). Higher ones are usually too high: 11 moved by a mean of 12% (39% at worst), mostly downwards. The RPA, at r²SCAN's structures, differed from 113 full shells' barriers by a mean of 4%, and VASP's r²SCAN from 14 barriers by 1%. In cells four times as large, 9 barriers at charge +1 moved by a mean of 1.4%, and 3 other saddles weren't found again. Real films have rarer and deeper traps, and other defects, than a few small cells do.", "film_alone": {"atoms_in_a_cell": {"Al": 21, "La": 21, "O": 63}, "density_g_per_cm3": 4.99, "r²SCAN_permittivity_at_Γ_as_a_median_of_three_cells": {"static": 16.14, "optical": 3.48}, "gap_at_Γ_eV": {"r²SCAN": 4.15, "r²SCAN+rVV10": 4.06, "PBEsol": 3.61, "HSE06": 5.2, "DD-PBE0": 6.3}}, "definitions": "A cell's barrier is the highest top on the lowest chain of hops found that takes the guest from its lowest site to a site at least 10 Å away, and counts from the lowest site. The search, in r²SCAN, pulled the guest from the low sites in many directions, ran elastic bands between some of them, converged the saddles that mattered, and relaxed to both sides of each. The other methods were run only at the first site and r²SCAN's one or two highest tops, so they can miss their own highest. It's that atom's own barrier, with no field and no other defect. The charge is the whole cell's, and the barrier has no correction for its images. The film's strain energy is that of its atoms as they stand, with the guest taken away, over the untouched film. Its lasting change compares the last site with the first, each emptied and relaxed. Two of the film's atoms count as bonded up to 0.33 Å over their covalent radii's sum, unless both are Si, Ge, B or P and they share two or more N, O or C neighbours. A bond is listed as broken or made only if their distance also changes by over 0.5 Å, and a metal's contacts with metals, Si or Ge aren't listed.", "this_charge's_mean_energy_over_the_stablest_at_mid-gap_eV": {"r²SCAN": 0.0, "HSE06": 0.0}, "methods_spread_percent_of_r²SCAN's": 16, "methods_agree_on_the_cells'_order": false, "rates": {"about": "log₁₀ of the rate a second of such a move, from each method's mean barrier, with an assumed prefactor of 10¹³ a second, no field, and the film and the charge unchanged. An error of 0.2 eV is 1.5 powers of ten at 400 °C.", "100 °C": {"r²SCAN": -27.2, "r²SCAN+rVV10": -27.2, "PBEsol": -21.2, "HSE06": -26.8, "DD-PBE0": -27.7, "r²SCAN's_slowest_and_fastest_cells": [-27.6, -26.9]}, "400 °C": {"r²SCAN": -9.3, "r²SCAN+rVV10": -9.3, "PBEsol": -5.9, "HSE06": -9.1, "DD-PBE0": -9.5, "r²SCAN's_slowest_and_fastest_cells": [-9.5, -9.1]}}, "by_cell": {"cell 1": {"search": "16 paths that a learned potential proposed, 472 pulls and 18 bands met 289 sites and 87 converged saddles, in 26,064 force calls, of which the last 3,164 gained little or nothing. It had gone on from a lower site that was found after it first ended.", "r²SCAN": {"lowest_site": {"film's_bonds_changed": {"broken": {"Al–O": 2, "La–O": 21}, "made": {"Al–O": 1, "La–O": 19}}, "neighbours_Å": "O 1.86, O 1.89, O 1.95, La 3.35", "guest's_Bader_charge_e": 1.28, "cell's_moment_μB": 0, "highest_filled_level": {"over_the_film's_valence_edge_eV": 0.13, "share_on_the_guest": 0.4}, "film's_strain_energy_eV": 4.92, "atoms_within_3.6_Å_of_the_guest_xyz": "O -0.12 -1.02 1.56; O -0.91 -1.27 -1.07; O -1.06 1.39 0.87; Al 1.54 -1.39 2.00; O -1.27 1.32 -2.39; O 2.32 0.21 1.95; O 2.26 -2.14 0.61; La 0.97 2.58 1.80; La 3.32 -0.24 -0.43; Al -1.67 -2.83 -0.70; O 0.64 3.09 -1.44; La -2.42 -0.99 2.28; La 0.50 -1.14 -3.29; O 1.78 1.34 -2.80; O -3.57 -0.39 -0.15; Al 0.19 2.15 -2.88"}, "highest_top": {"distance_from_the_lowest_site_Å": 7.0, "film's_bonds_changed_since_then": {"broken": {"La–O": 11}, "made": {"Al–O": 3, "La–O": 13}}, "neighbours_Å": "O 1.86, O 1.92, O 2.22, La 3.13", "guest's_Bader_charge_e": 1.24, "cell's_moment_μB": 0, "lowest_empty_level": {"over_the_film's_valence_edge_eV": 3.37, "share_on_the_guest": 0.42}, "film's_strain_energy_eV": 4.55, "atoms_within_3.6_Å_of_the_guest_xyz": "O -1.24 0.93 -1.03; O -1.06 0.76 1.41; O 0.65 2.04 0.56; Al -1.23 2.26 0.30; Al 0.62 1.18 2.30; O -0.62 -1.97 -1.86; O 1.99 -2.10 0.80; O 0.46 0.18 -2.96; Al -0.38 1.97 -2.29; La 1.92 -1.77 -1.72; O -2.39 -1.48 1.38; Al -1.68 -0.49 2.70; O 2.41 0.59 2.05; O 0.12 -0.21 3.30; O 3.29 -0.09 -0.48; La -3.15 -0.86 -0.77; Al 3.15 -0.81 1.16; Al -0.88 -1.01 -3.32"}, "hops": [{"top_eV": 2.73, "neighbours_at_the_top_Å": "O 1.84, O 1.93, O 2.06", "next_site_eV": 0.08, "neighbours_there_Å": "O 1.88, O 1.90, O 2.11", "guest_moves_Å": 0.8, "film's_largest_move_Å": 3.1, "lesser_sites_passed": 3}, {"top_eV": 2.81, "neighbours_at_the_top_Å": "O 1.80, O 1.83, O 2.36, La 2.91", "next_site_eV": 2.23, "neighbours_there_Å": "O 1.81, O 1.84, O 1.91, La 2.75", "guest_moves_Å": 3.7, "film's_largest_move_Å": 1.2, "lesser_sites_passed": 4}, {"top_eV": 2.9, "neighbours_at_the_top_Å": "O 1.80, O 1.80, La 3.00", "next_site_eV": 1.79, "neighbours_there_Å": "O 1.86, O 1.96, O 1.99, La 3.23", "guest_moves_Å": 3.3, "film's_largest_move_Å": 1.5, "lesser_sites_passed": 2}, {"top_eV": 2.95, "neighbours_at_the_top_Å": "O 1.86, O 1.92, O 2.22, La 3.13", "next_site_eV": 1.45, "neighbours_there_Å": "O 1.82, O 1.87, O 1.95, La 3.10", "guest_moves_Å": 0.8, "film's_largest_move_Å": 1.5, "lesser_sites_passed": 2}, {"top_eV": 2.91, "neighbours_at_the_top_Å": "O 1.85, O 2.07, O 2.11, O 2.26, La 2.89", "next_site_eV": 2.48, "neighbours_there_Å": "O 1.87, O 1.90, O 1.96, La 2.84", "guest_moves_Å": 2.8, "film's_largest_move_Å": 1.8, "lesser_sites_passed": 2}, {"top_eV": 2.92, "neighbours_at_the_top_Å": "O 1.78, O 2.03, O 2.38, La 2.87", "next_site_eV": 2.56, "neighbours_there_Å": "O 1.80, O 1.96, O 2.02, La 2.96", "guest_moves_Å": 1.3, "film's_largest_move_Å": 1.4, "lesser_sites_passed": 1}], "film's_bonds_changed_at_the_end": {"broken": {"Al–O": 3, "La–O": 18}, "made": {"Al–O": 6, "La–O": 17}}, "lasting_change_in_the_film_eV": 1.16}}, "cell 2": {"search": "5 paths that a learned potential proposed, 201 pulls and 8 bands met 127 sites and 27 converged saddles, in 9,272 force calls, of which the last 4,674 gained little or nothing.", "r²SCAN": {"first_site": {"film's_bonds_changed": {"broken": {"La–O": 3}, "made": {"La–O": 5}}, "neighbours_Å": "O 1.80, O 1.90, O 1.93, La 3.31", "guest's_Bader_charge_e": 1.28, "cell's_moment_μB": 0, "highest_filled_level": {"over_the_film's_valence_edge_eV": -0.01, "share_on_the_guest": 0.33}, "film's_strain_energy_eV": 4.66, "atoms_within_3.6_Å_of_the_guest_xyz": "O -0.13 0.61 -1.69; O -1.42 1.16 0.48; O 1.65 0.98 0.21; Al 2.66 -0.32 0.96; O 1.68 -1.18 2.15; Al -1.45 1.40 2.22; Al -0.08 -0.54 -3.01; O 0.24 -2.09 -2.24; La 0.81 -3.11 0.78; O 3.02 -1.65 -0.13; La -2.97 -1.60 0.71; O -0.04 2.37 2.52; O -2.00 -0.16 2.87; La -2.08 2.28 -1.67; O -1.39 -3.25 0.29"}, "highest_top": {"distance_from_the_lowest_site_Å": 8.4, "film's_bonds_changed_since_then": {"broken": {"Al–O": 1, "La–O": 11}, "made": {"Al–O": 1, "La–O": 9}}, "neighbours_Å": "O 1.79, O 1.85, La 3.45", "guest's_Bader_charge_e": 1.24, "cell's_moment_μB": 0, "lowest_empty_level": {"over_the_film's_valence_edge_eV": 2.14, "share_on_the_guest": 0.54}, "film's_strain_energy_eV": 4.67, "atoms_within_3.6_Å_of_the_guest_xyz": "O -0.85 -1.28 -0.93; O 0.58 -1.38 1.08; O 2.37 1.04 0.71; Al -0.44 -2.66 0.17; O 0.16 2.41 1.71; Al 1.53 2.65 0.62; O -1.28 2.09 -2.21; La -1.09 -0.24 -3.14; La 0.55 0.41 3.33; La -2.59 2.28 -0.10; Al 3.50 -0.24 -0.01; Al 2.06 -2.27 1.76; O 1.10 3.24 -0.97"}, "hops": [{"top_eV": 1.57, "neighbours_at_the_top_Å": "O 1.82, O 1.83, O 2.32, La 3.04", "next_site_eV": 0.47, "neighbours_there_Å": "O 1.81, O 1.84, O 1.89, Al 2.74", "guest_moves_Å": 2.8, "film's_largest_move_Å": 1.1, "lesser_sites_passed": 3}, {"top_eV": 1.38, "neighbours_at_the_top_Å": "O 1.81, O 1.85, O 1.88, Al 2.72", "next_site_eV": 0.62, "neighbours_there_Å": "O 1.81, O 1.86, O 1.87, Al 2.82", "guest_moves_Å": 0.1, "film's_largest_move_Å": 1.6, "lesser_sites_passed": 1}, {"top_eV": 3.0, "neighbours_at_the_top_Å": "O 1.77, O 1.78, La 2.84", "next_site_eV": 0.43, "neighbours_there_Å": "O 1.85, O 1.88, O 1.90, La 3.41", "guest_moves_Å": 4.1, "film's_largest_move_Å": 1.3, "lesser_sites_passed": 3}, {"top_eV": 2.48, "neighbours_at_the_top_Å": "O 1.79, O 1.82, Al 2.89, La 2.95", "next_site_eV": 1.23, "neighbours_there_Å": "O 1.84, O 1.88, O 1.91, La 3.16", "guest_moves_Å": 2.1, "film's_largest_move_Å": 1.4, "lesser_sites_passed": 1}, {"top_eV": 2.94, "neighbours_at_the_top_Å": "O 1.84, O 1.91, O 2.27, La 3.26", "next_site_eV": 0.86, "neighbours_there_Å": "O 1.84, O 1.95, O 1.99, La 3.34", "guest_moves_Å": 2.6, "film's_largest_move_Å": 3.2, "lesser_sites_passed": 5}, {"top_eV": 3.0, "neighbours_at_the_top_Å": "O 1.79, O 1.85, La 3.45", "next_site_eV": 2.07, "neighbours_there_Å": "O 1.83, O 1.86, O 2.03, La 3.25", "guest_moves_Å": 3.6, "film's_largest_move_Å": 1.7, "lesser_sites_passed": 4}], "film's_bonds_changed_at_the_end": {"broken": {"Al–O": 1, "La–O": 11}, "made": {"Al–O": 3, "La–O": 4}}, "lasting_change_in_the_film_eV": 0.52}}}, "doubts": ["Some of these results are doubtful; see the notes after them."], "notes_on_the_results": {"doubts": ["In cell 1 the guest leaves the film damaged, so a lower way probably exists, which may be a collective one."]}, "run_times": ["further relaxations at one charge, in r²SCAN at the searches' cutoff, in our DFT code, 2 runs (106 atoms): 80 to 127 s each on one H100.", "a stretch of the search for hops, in r²SCAN at the searches' cutoff, in our DFT code, 9 runs (106 atoms): 328 to 1,348 s each on one H100.", "searches for saddles and their ends with a learned potential, and not DFT, 8 runs (106 atoms): 525 to 657 s each on one shared H100.", "saddles from proposed paths, in r²SCAN at the searches' cutoff, in our DFT code, 4 runs (106 atoms): 136 to 222 s each on one H100.", "relaxations of the film with the guest taken out, in r²SCAN at the searches' cutoff, in our DFT code, 4 runs (105 atoms): 349 to 632 s each on 4 vCPUs (AMD EPYC 9755).", "single points in r²SCAN, with the search for lower states, in our DFT code, 10 runs (105 to 106 atoms): 84 to 550 s each on 8 vCPUs (AMD EPYC 9755).", "single points in r²SCAN, then r²SCAN+rVV10, then PBEsol, with the search for lower states, in our DFT code, 6 runs (106 atoms): 123 to 202 s each on 8 vCPUs (AMD EPYC 9755).", "single points in HSE06, then DD-PBE0, with the search for lower states, in our DFT code, 6 runs (106 atoms): 17 to 31 s each on one H100.", "bands that could complete a lower chain, in r²SCAN at the searches' cutoff, in our DFT code (106 atoms): 53 s on one H100."]}